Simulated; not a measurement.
{"material": "amorphous Ge₂₈Si₂₀Te₃₀Se₂₂", "nominal_atomic_percent": {"Ge": 28.0, "Se": 22.0, "Si": 20.0, "Te": 30.0}, "how_its_cells_were_made": "A learned potential (a NEP) cooled 6 melts of about 100 atoms (starting temperature 1200 K) at 0.7 K/ps, under 0.3 GPa, and another, PET-MAD, annealed them. VASP, in r²SCAN+rVV10 without spin, then relaxed each glass's atoms and volume at 0 K. The melts were cooled under a load, which was chosen to bring six trial glasses near their measured densities. So fast a quench leaves more disorder than a real glass has, and the composition may really crystallise or unmix.", "cell": "Number 1 of 6. One cell's values scatter about the glass's.", "atoms_in_the_cell": {"Ge": 28, "Se": 22, "Si": 20, "Te": 30}, "structure": {"method": "A learned potential's quench, last relaxed in r²SCAN+rVV10 by our DFT code.", "cubic_cell_side_angstrom": 14.548, "positions_angstrom": {"Ge": [[3.96, 2.47, 7.38], [12.47, 7.57, 12.69], [8.26, 0.26, 1.92], [11.86, 10.51, 7.93], [1.61, 14.39, 11.52], [11.62, 4.46, 10.34], [8.89, 2.76, 13.77], [5.55, 3.67, 3.07], [11.44, 6.98, 10.51], [7.52, 10.71, 11.91], [4.27, 5.56, 0.53], [10.54, 13.56, 9.19], [4.46, 11.04, 1.71], [2.06, 12.52, 5.79], [10.08, 1.67, 1.05], [7.79, 2.91, 9.89], [5.54, 0.02, 12.42], [9.79, 14.16, 11.52], [9.91, 10.06, 11.24], [11.97, 13.97, 12.64], [11.88, 8.01, 8.33], [5.7, 5.91, 5.44], [13.13, 13.48, 8.82], [7.02, 12.04, 3.46], [8.4, 1.24, 4.23], [12.82, 11.62, 12.79], [6.56, 2.27, 13.17], [10.4, 6.52, 6.85]], "Se": [[13.07, 3.77, 13.34], [11.63, 4.46, 7.75], [13.4, 9.11, 2.86], [14.45, 6.39, 1.13], [6.1, 9.91, 3.22], [0.4, 11.63, 13.96], [0.36, 3.87, 6.38], [2.93, 2.02, 11.31], [12.05, 6.32, 4.92], [6.32, 9.94, 13.93], [4.46, 7.91, 11.38], [3.16, 11.09, 12.13], [9.36, 0.78, 7.97], [6.71, 5.76, 3.29], [0.23, 8.02, 12.18], [0.82, 14.25, 4.47], [14.16, 7.39, 7.81], [9.07, 5.15, 13.91], [2.46, 7.69, 5.43], [12.54, 13.59, 1.63], [9.73, 2.08, 11.53], [6.17, 10.98, 9.88]], "Si": [[11.52, 8.17, 3.78], [3.34, 5.61, 5.18], [2.51, 4.34, 6.94], [13.42, 11.13, 3.91], [0.16, 13.29, 0.92], [9.06, 14.28, 5.97], [3.89, 1.18, 9.45], [0.63, 12.5, 3.07], [10.65, 5.46, 1.04], [13.84, 5.16, 8.0], [6.22, 2.08, 4.8], [4.22, 9.99, 10.43], [12.65, 5.8, 14.41], [10.89, 3.5, 2.38], [1.26, 6.95, 13.9], [4.25, 9.35, 13.16], [11.16, 11.82, 4.12], [11.98, 0.65, 0.13], [3.63, 7.81, 7.42], [13.61, 2.26, 0.46]], "Te": [[2.95, 4.43, 3.0], [2.91, 8.47, 0.58], [5.36, 13.56, 2.14], [2.42, 13.81, 8.89], [6.21, 4.25, 11.56], [2.44, 10.82, 3.57], [7.4, 12.38, 6.03], [13.34, 3.07, 2.81], [3.06, 5.79, 8.92], [13.47, 0.72, 10.92], [9.36, 11.25, 8.75], [4.23, 0.71, 5.43], [1.25, 0.98, 0.22], [14.34, 4.26, 10.24], [6.15, 7.9, 6.98], [6.38, 3.68, 6.84], [4.97, 2.72, 0.69], [11.5, 13.83, 5.51], [9.74, 3.46, 4.61], [10.17, 9.77, 5.26], [8.93, 7.63, 10.77], [6.34, 0.46, 9.86], [14.39, 10.9, 6.25], [9.77, 7.64, 1.97], [7.86, 13.19, 13.07], [11.42, 9.69, 13.99], [2.82, 10.0, 8.34], [9.44, 12.32, 2.19], [2.51, 4.9, 13.23], [13.49, 11.18, 10.26]]}}, "density": {"method": "The volume that VASP's r²SCAN+rVV10 gave after the learned potential's quench.", "known_error": "It was about 4% under the measured density in 32 chalcogenide glasses and films.", "g_per_cm3": 4.4}, "thermal_conductivity": {"method": "Calculated by the harmonic theory of Allen and Feldman, in r²SCAN+rVV10 without spin, by our plane-wave PAW DFT code. That relaxed the cell's atoms again at its volume, to 0.003 eV/Å, and found its force constants by perturbation theory, at 300 eV and Γ. They were interpolated to 4×4×4 wavevectors, with the long-ranged forces of the Born charges. A mode's diffusivity sums its couplings to the others by the heat flux, and we gave that sum's delta function a Gaussian's standard deviation of 0.42 meV, which is four spacings of the lower half of the modes. The modes have Bose–Einstein statistics, and the structure is frozen at every temperature. Anharmonicity, the long free paths of sound waves, any electrons' heat and a film's interfaces are left out.", "known_error": "It usually reads low, and it failed its check on changes. For about 35 chalcogenide glasses and films at room temperature, it gave a median of about 0.75 of the measured value, and 0.6 to 1.15 for eight in ten. Most bulk selenides read about 0.7, as did Ge₂Sb₂Te₅, the best-measured film, while one laboratory's films and two Te-rich glasses mostly read high. It followed the changes among bulk Ge–Ga–Se glasses, but among like tellurides it did worse than assuming none. Other temperatures are unchecked, and many such glasses soften or crystallise below 600 K.", "at_300_k_w_per_m_k": 0.142, "along_x_y_and_z_at_300_k_w_per_m_k": [0.127, 0.147, 0.152], "by_temperature_w_per_m_k": {"100 K": 0.129, "150 K": 0.136, "200 K": 0.139, "250 K": 0.141, "300 K": 0.142, "400 K": 0.143, "500 K": 0.143, "600 K": 0.144}}, "dielectric_response": {"method": "Perturbation theory in r²SCAN+rVV10 by our DFT code, on one shifted k-point, with the ions' part from the harmonic modes at Γ. One soft mode can dominate that part in a cell.", "known_error": "These weren't checked against measurements, and defect levels in a quenched cell's gap can inflate them. In 99 chalcogenide cells the electronic constant was a median 6% above that of a method in VASP, and the static one 9%. In this cell, the program warned that the k-points may be too few for this response.", "electronic_dielectric_constant": 10.1, "static_dielectric_constant": 16.3, "mean_born_charges_e": {"Ge": 1.32, "Se": -1.51, "Si": 1.68, "Te": -1.24}}, "run_times": ["r²SCAN+rVV10 relaxation, perturbation theory with a field and Allen–Feldman sums in our DFT code (100 atoms): 990 s on 16 vCPUs (AMD EPYC)."]}